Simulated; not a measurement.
{"series": "XPS lines: Impurities in place of O at interface 1, in a stack of amorphous ZrO₂ between TiN(001) electrodes with 5.2 more O per nm², by the element", "what_changes": "the element. The atom with the hole differs too, as each member says", "about": "These values are gathered from the members' own records, and the series may have further members that aren't given here. A pair of members is compared in the methods that have both. The methods disagree on it if two put it in opposite orders, each by more than any stated margin, and it's otherwise too close to tell if one is within that margin. Signs are counted likewise. A percentage is null where the mean size is within the margin. Agreement between methods doesn't show that they're right.", "quantities": [{"quantity": "the change that the defect makes in an atom's Ti 2p binding energy, in eV", "methods_and_checks": ["XPS binding energies by ΔSCF in VASP 6.6.1, with plane waves to 420 eV and PAW potentials, in the meta-GGA r²SCAN, the meta-GGA LAK and the GGA PBEsol, each self-consistent. A binding energy is the total energy with one core electron taken from one atom, less the ground state's, with the atoms held. The valence electrons relax about the hole. The hole is spherical and has no spin, and the other core electrons are frozen, so there are no multiplets, spin–orbit splittings, satellites or widths. The structures were relaxed beforehand in our DFT code's r²SCAN. The runs have the one k-point (¼, ¼, 0), 0.2 eV of Gaussian smearing and no spin. The electron goes to the Fermi level, so the cell stays neutral. The hole's periodic images are removed by this study's own model of a Gaussian charge between grounded plates, with the oxide's calculated optical permittivity. The metal's electrons screen the hole, partly on its own atom, whose gain is counted in the bands within about 1 eV of the Fermi level. Holes are made only in the metal and within about 5.5 Å of it, since in so small a cell a further one and its images can pull the oxide's conduction band down to the Fermi level. The defect has the lowest form that a search found near its site, from starts that were built by rule or proposed by learned potentials. It's named as it was built, and its bonds show what it became. Only a few of the added and near atoms have a hole. Most near ones were picked for a bond to an added atom or for the largest change of their potential in our DFT code, so they aren't typical. The Fermi level sets its charge. Its own images are removed by that model too, with the static permittivity and a charge that is fitted to the far atoms' levels. Each binding energy is calculated as a difference from the same line in a gas, and put on an absolute scale by the measured Ti 2p₃/₂ at 465.4 eV in TiCl₄ (as given in Kahk, Faraday Discuss., 236, 364, 2022). A shift uses no measured value. Against measurements, this study's HSE06 values (r²SCAN's at metals) were off on average by 0.32 eV (28.4%) in 55 shifts of atoms at interfaces or defects (with the right sign in 50 of the 51 of 0.3 eV or more), 0.33 eV (12.1%) in 16 shifts between layers (with the right sign in 16 of the 16 of 0.3 eV or more) and 0.42 eV (42% of a typical shift of 1 eV) in 38 lines counted from another element's or from a metal's Fermi level. Our marks are 25% with nine right signs in ten for each of the first two groups, and 0.5 eV for the third. By those, the first misses. Without GeO₂'s values, whose miss led us to change Ge's PAW file, the first group was 0.29 eV (26.6%) off, and the first misses. 49 more measured values have no calculated one. A measured peak's assignment to a bonding is itself often inferred, and some were measured on another shell, as Ga's and Ge's 3d. As a test of the frozen core, HSE06's shifts between gas molecules were set against all-electron ΔSCF in PySCF: Ti 2p was, in one shift, 0.29 eV (7%) too large. Each value is one atom's, in one small model, and atoms of one bonding differ by a few tenths of an eV in a glass. The core is frozen but for the hole."], "members": [{"member": "F in place of O (built at O202), 1.9 Å into the amorphous ZrO₂ from the electrode's outer plane at interface 1: Ti125, bonded to the added F, with bonds to five N and one F", "r²SCAN": -0.4, "LAK": -0.42, "PBEsol": -0.35}, {"member": "N in place of O (built at O202), 2.0 Å into the amorphous ZrO₂ from the electrode's outer plane at interface 1: Ti125, bonded to the added N, with bonds to six N", "r²SCAN": -0.45, "LAK": -0.45, "PBEsol": -0.43}], "agreement": {"margin": 0.1, "all methods": {"on_each_member's_sign": {"agree": 2, "disagree": 0}, "on_each_pair's_order": {"agree": 0, "disagree": 0, "too_close_to_tell": 1}}, "LAK against r²SCAN": {"on_each_member's_sign": {"agree": 2, "disagree": 0}, "on_each_pair's_order": {"agree": 0, "disagree": 0, "too_close_to_tell": 1}, "mean_difference": -0.01, "mean_absolute_difference_as_percent_of_the_mean_size": 2.4, "mean_absolute_difference_in_changes_between_members_as_percent_of_their_mean_size": null}, "PBEsol against r²SCAN": {"on_each_member's_sign": {"agree": 2, "disagree": 0}, "on_each_pair's_order": {"agree": 0, "disagree": 0, "too_close_to_tell": 1}, "mean_difference": 0.035, "mean_absolute_difference_as_percent_of_the_mean_size": 8.2, "mean_absolute_difference_in_changes_between_members_as_percent_of_their_mean_size": null}}}, {"quantity": "the change that the defect makes in an atom's Zr 3d binding energy, in eV", "methods_and_checks": ["XPS binding energies by ΔSCF in VASP 6.6.1, with plane waves to 420 eV and PAW potentials, in the meta-GGA r²SCAN, the meta-GGA LAK and the GGA PBEsol, each self-consistent. A binding energy is the total energy with one core electron taken from one atom, less the ground state's, with the atoms held. The valence electrons relax about the hole. The hole is spherical and has no spin, and the other core electrons are frozen, so there are no multiplets, spin–orbit splittings, satellites or widths. The structures were relaxed beforehand in our DFT code's r²SCAN. The runs have the one k-point (¼, ¼, 0), 0.2 eV of Gaussian smearing and no spin. The electron goes to the Fermi level, so the cell stays neutral. The hole's periodic images are removed by this study's own model of a Gaussian charge between grounded plates, with the oxide's calculated optical permittivity. The metal's electrons screen the hole, partly on its own atom, whose gain is counted in the bands within about 1 eV of the Fermi level. Holes are made only in the metal and within about 5.5 Å of it, since in so small a cell a further one and its images can pull the oxide's conduction band down to the Fermi level. The defect has the lowest form that a search found near its site, from starts that were built by rule or proposed by learned potentials. It's named as it was built, and its bonds show what it became. Only a few of the added and near atoms have a hole. Most near ones were picked for a bond to an added atom or for the largest change of their potential in our DFT code, so they aren't typical. The Fermi level sets its charge. Its own images are removed by that model too, with the static permittivity and a charge that is fitted to the far atoms' levels. Each binding energy is calculated as a difference from the same line in a gas. A shift uses no measured value. Against measurements, this study's HSE06 values (r²SCAN's at metals) were off on average by 0.32 eV (28.4%) in 55 shifts of atoms at interfaces or defects (with the right sign in 50 of the 51 of 0.3 eV or more), 0.33 eV (12.1%) in 16 shifts between layers (with the right sign in 16 of the 16 of 0.3 eV or more) and 0.42 eV (42% of a typical shift of 1 eV) in 38 lines counted from another element's or from a metal's Fermi level. Our marks are 25% with nine right signs in ten for each of the first two groups, and 0.5 eV for the third. By those, the first misses. Without GeO₂'s values, whose miss led us to change Ge's PAW file, the first group was 0.29 eV (26.6%) off, and the first misses. 49 more measured values have no calculated one. A measured peak's assignment to a bonding is itself often inferred, and some were measured on another shell, as Ga's and Ge's 3d. As a test of the frozen core, HSE06's shifts between gas molecules were set against all-electron ΔSCF in PySCF: Zr 3d was, in one shift, 0.09 eV (4%) too large. Each value is one atom's, in one small model, and atoms of one bonding differ by a few tenths of an eV in a glass. The core is frozen but for the hole."], "members": [{"member": "F in place of O (built at O202), 1.9 Å into the amorphous ZrO₂ from the electrode's outer plane at interface 1: Zr258, bonded to the added F, with bonds to five O, one F and one N", "note": "In r²SCAN, LAK and PBEsol the hole on Zr258 with the defect takes much of an electron from the metal, so its line is a well-screened state's, up to about 1 eV under the poorly screened one. In LAK the hole on Zr258 in the clean stack takes much of an electron from the metal, so its line is a well-screened state's, up to about 1 eV under the poorly screened one.", "r²SCAN": 0.16, "LAK": 0.13, "PBEsol": 0.16}, {"member": "N in place of O (built at O202), 2.0 Å into the amorphous ZrO₂ from the electrode's outer plane at interface 1: Zr258, bonded to the added N, with bonds to five O and two N", "note": "In LAK the hole on Zr258 in the clean stack takes much of an electron from the metal, so its line is a well-screened state's, up to about 1 eV under the poorly screened one.", "r²SCAN": -0.42, "LAK": -0.42, "PBEsol": -0.4}], "agreement": {"margin": 0.1, "all methods": {"on_each_member's_sign": {"agree": 2, "disagree": 0}, "on_each_pair's_order": {"agree": 1, "disagree": 0}}, "LAK against r²SCAN": {"on_each_member's_sign": {"agree": 2, "disagree": 0}, "on_each_pair's_order": {"agree": 1, "disagree": 0}, "mean_difference": -0.015, "mean_absolute_difference_as_percent_of_the_mean_size": 5.2, "mean_absolute_difference_in_changes_between_members_as_percent_of_their_mean_size": 5.2}, "PBEsol against r²SCAN": {"on_each_member's_sign": {"agree": 2, "disagree": 0}, "on_each_pair's_order": {"agree": 1, "disagree": 0}, "mean_difference": 0.01, "mean_absolute_difference_as_percent_of_the_mean_size": 3.4, "mean_absolute_difference_in_changes_between_members_as_percent_of_their_mean_size": 3.4}}}]}